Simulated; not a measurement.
{"formula": "NaLi2PuCl6", "space_group": "R3", "property": "relaxed structure and formation energy", "method": {"name": "r²SCAN+U (U = 1 eV on Pu)", "program": "dft", "known_error": "On 18 oxides and halides of Np and Pu in our tests, each left out of the fit of its elements' energies, it missed measured formation enthalpies by 0.04 eV per atom on average, but, partly against estimated enthalpies, it put some halides 0.05 to 0.27 too low."}, "notes": ["A learned potential took the relaxation's first steps, and DFT finished it. No distortion of lower symmetry was looked for, except any that an order of spins or orbitals brings, so the crystal may be unstable against one.", "The values with spin–orbit coupling rest on a further run, with no atom moved and the spins started along c. All the others leave it out.", "The hull is built from a list of measured and predicted phases of these elements, in the same method. Most of those were relaxed by a learned potential and then loosely by DFT, which in a few left the potential's cell as it was.", "The energies of the metals with a U, and of O₂, F₂ and Cl₂, each have a shift that is fitted to measured formation enthalpies.", "The density takes Pu's mass number as 244.", "A label such as Li1 counts that element's sites, in the structure's order.", "The formation energy is relative to bcc Na, bcc Li, Pu's fitted energy and Cl₂'s fitted energy.", "Our list of phases has no other structure of this formula, so none was compared.", "The moments on plutonium are the spins alone, without the orbital moment, which opposes the spin and is usually as large or larger. The real moments on plutonium, and their order, may be quite different, or they may vanish. With five 5f electrons plutonium's real moment is about 1 μB at most, and with six it is zero, so a larger spin here doesn't mean a larger real moment.", "Plutonium has no stable isotope, so this crystal is radioactive.", "The formation energy isn't corrected for spin–orbit coupling.", "In our tests on NpO₂ and PuO₂, the gap in r²SCAN+U was 0.9 to 1.4 eV too narrow (against the measured gaps in McCleskey et al., J. Appl. Phys. 113, 013515, 2013).", "With spin–orbit coupling a gap in r²SCAN+U is usually too narrow, so it needn't be nearer the real one than the gap without.", "r²SCAN+U can choose the wrong magnetic order, or give one to a crystal that really has none."], "caution": "Some of these results are doubtful; see the notes after them.", "structure": {"cell": {"a": 6.716, "c": 18.219}, "sites": [["Na", "3a", 0, 0, 0], ["Li", "3a", 0, 0, 0.2031], ["Li", "3a", 0, 0, 0.7063], ["Pu", "3a", 0, 0, 0.5056], ["Cl", "9b", 0.0355, 0.3422, 0.7722], ["Cl", "9b", 0.0456, 0.7033, 0.2713]], "relaxed_in": "r²SCAN+U (U = 1 eV on Pu)", "before_relaxation": {"source": "a calculated one from the Alexandria database", "space_group": "R3", "cell": {"a": 6.745, "c": 18.586}, "sites": [["Na", "3a", 0, 0, 0], ["Li", "3a", 0, 0, 0.2029], ["Li", "3a", 0, 0, 0.7058], ["Pu", "3a", 0, 0, 0.5071], ["Cl", "9b", 0.0284, 0.3421, 0.7716], ["Cl", "9b", 0.0491, 0.7042, 0.2708]]}}, "values": {"formation_energy_eV_per_atom": -2.197, "energy_above_hull_meV_per_atom": 28, "band_gap_eV": 2.04, "gap_is_direct": true, "least_direct_gap_eV": 2.04, "density_g_per_cm3": 3.46, "volume_Å3_per_atom": 23.72, "magnetic_order": "ferromagnetic", "kind_of_order_is_decided_in_this_method": false, "net_moment_μB_per_formula_unit": 5.0, "band_gap_with_spin_orbit_eV": 1.88, "dimensions_of_bonding": 3, "is_polar": true, "nearest_neighbours_Å": {"Li–Cl": 2.49, "Pu–Cl": 2.73, "Na–Cl": 2.76}, "neighbours": {"Na": "6 Cl (3 at 2.76 and 3 at 2.84 Å) [NaCl₆ octahedron, angles 79 to 104°]", "Li1": "6 Cl (3 at 2.49 and 3 at 2.75 Å) [LiCl₆ octahedron, uneven bonds, angles 83 to 97°]", "Li2": "6 Cl (3 at 2.50 and 3 at 2.77 Å) [LiCl₆ octahedron, uneven bonds, angles 80 to 99°]", "Pu": "6 Cl (3 at 2.73 and 3 at 2.74 Å) [PuCl₆ octahedron, angles 81 to 102°]", "Cl1": "2 Li at 2.50 and 2.75 Å, 1 Pu at 2.73 Å and 1 Na at 2.84 Å", "Cl2": "2 Li at 2.49 and 2.77 Å, 1 Pu at 2.74 Å and 1 Na at 2.76 Å"}, "shortest_distances_of_other_pairs_Å": {"Li–Pu": 3.66, "Na–Li": 3.7}, "lowest_mixture_of_other_formulas": [{"formula": "LiCl", "space_group": "Fm-3m", "share_of_atoms": 0.4, "formation_energy_eV_per_atom": -2.059, "structure_is_from": "the Materials Project"}, {"formula": "PuCl3", "space_group": "P6_3/m", "share_of_atoms": 0.4, "formation_energy_eV_per_atom": -2.461, "structure_is_from": "the Materials Project"}, {"formula": "NaCl", "space_group": "Fm-3m", "share_of_atoms": 0.2, "formation_energy_eV_per_atom": -2.086, "structure_is_from": "the Materials Project"}], "energy_above_that_mixture_meV_per_atom": 28}, "notes_on_the_results": {"notes": ["The lowest orders that were compared lie within 1 meV per magnetic atom of each other, so in this method the crystal would order only below about 10 K, if at all, unless other pairs of spins couple more strongly.", "Through its 6 Cl, Na shares a face with 1 Li, edges with 3 Li, and corners with 3 Li and 6 Pu. Through its 6 Cl, Li1 shares a face with 1 Na, edges with 3 Pu, and corners with 3 Na and 6 Li (Li–Cl–Li 138 to 141°). Through its 6 Cl, Li2 shares a face with 1 Pu, edges with 3 Na, and corners with 6 Li (Li–Cl–Li 138 to 141°) and 3 Pu. Through its 6 Cl, Pu shares a face with 1 Li, edges with 3 Li, and corners with 6 Na and 3 Li.", "The magnetic order is undecided, since the lowest states are too close to rank with confidence.", "An order of the f orbitals shifts atoms by up to 0.05 Å, which is averaged out in the structure that is given. Before that averaging, Pu has 6 Cl at 2.72 to 2.76 Å.", "Occupations of the f shells' natural orbitals, out of 1 for each spin, with U = 1 eV on Pu: Pu, majority 1.00, 0.99 × 4, 0.07, 0.06 and minority 0.04 × 2, 0.03, 0.02, 0.01 × 2, 0.00. These 5f orbitals are found without spin–orbit coupling, which would mix them, so the real states are combinations of them.", "The electrons with a U may settle in several states, and this is the lowest that a search found in this cell. The orbitals with a U have less symmetry than the starting structure, and the atoms were free to follow.", "The band gap is direct, at the zone-boundary point k = (0, 0.5, 1). Both edges of the gap belong to the majority spin. The conduction bands are as low at a point near k = (0.37, −0.33, 0.38), to within 0.01 eV. Here k is in the reciprocal axes of the conventional cell."]}, "run_times": {"relaxation_and_ground_state": ["The learned potential PET-OMat, first guess at the structure, which DFT may not use (10 atoms): 10 s on 4 vCPUs (AMD EPYC).", "r²SCAN+U single point, 14 runs (10 atoms, spin-polarised): from 37 s (3×3×3 k-mesh, light settings) to 6.2 min (48 k-points) on 4 vCPUs (Intel Xeon), summing to 18 min.", "r²SCAN+U single point, 7 runs (20 atoms, 18 k-points, spin-polarised, light settings): 20 to 38 s each on 16 vCPUs, summing to 3.5 min.", "r²SCAN+U search for the lowest filling of the orbitals, 3 runs (10 atoms, spin-polarised, light settings): from 37 s to 2.3 min (both of those: 12 k-points) on 4 vCPUs (Intel Xeon), summing to 4.4 min.", "r²SCAN+U relaxation, 6 runs (spin-polarised): from 2.5 min (10 atoms, 48 k-points, 11 steps) to 4.9 min (20 atoms, 108 k-points, 2 steps) on 16 vCPUs, summing to 23 min.", "r²SCAN+U single point with band energies, 2 runs (10 atoms, 216 k-points, spin-polarised): 92 s (bands at 115 k-points) and 2.7 min (bands at 68 k-points) on 16 vCPUs (Intel Xeon).", "r²SCAN+U single point with band energies (10 atoms, 3×3×3 k-mesh, bands at 18 k-points, spin-polarised): 1.7 min on 4 vCPUs (Intel Xeon).", "r²SCAN+U+SOC single point with band energies, 2 runs (10 atoms, 3×3×3 k-mesh): 2.2 min (bands at 18 k-points) and 11 min (with a search for the band edges over many further k-points) on 16 vCPUs (Intel Xeon).", "Together these used 13 vCPU-hours."]}}